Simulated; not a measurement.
{"formula": "CsMnZrSe3", "space_group": "Cmcm", "property": "band gap", "method": {"name": "HSE06, without phonons or spin–orbit coupling", "program": "dft", "known_error": "In our tests HSE06 and r²SCAN disagreed on which magnets are half-metals, as on Co₂MnSi and Co₂FeSi, and we have no test of one spin's gap against measurement."}, "notes": ["HSE06 exaggerates a metal's splitting of the spins, and can make a half-metal of one that really has no such gap, or no moments.", "The calculation keeps the crystal's symmetry, so it could miss a gap that needs orbitals or charges to order, or atoms to pair.", "The remaining notes are on the crystal's structure and ground state.", "Without a U, r²SCAN+rVV10 can turn an insulating sulfide or selenide with moments into a metal, as r²SCAN did GaV₄S₈ in our tests, though most such metals had no gap in HSE06 either.", "r²SCAN+rVV10 can give a metal moments that are too large, or that the real one lacks, and can choose the wrong order."], "caution": "The crystal's structure or ground state is in some doubt; see the notes after the results.", "values": {"band_gap_eV": 0.0, "gap_of_one_spin_eV": 1.66}, "structure": {"cell": {"a": 3.969, "b": 15.981, "c": 10.381}, "sites": [["Cs", "4c", 0, 0.2577, 0.25], ["Mn", "4c", 0, 0.538, 0.25], ["Zr", "4a", 0, 0, 0], ["Se", "4c", 0, 0.9431, 0.25], ["Se", "8f", 0, 0.3834, 0.5467]], "relaxed_in": "r²SCAN+rVV10", "starting_structure": "a calculated one from the Open Quantum Materials Database"}, "ground_state": {"method": "r²SCAN+rVV10", "program": "dft", "energy_above_hull_meV_per_atom": 20, "band_gap_eV": 0.0, "magnetic_order": "ferrimagnetic", "kind_of_order_is_decided_in_this_method": false}, "notes_on_the_results": {"notes": ["The valence and conduction bands overlap, by at least 0.55 eV.", "It is a half-metal in HSE06: the majority spin has a gap of 1.66 eV, with the Fermi level about 1.3 eV above the gap's lower edge.", "In r²SCAN+rVV10 it is a half-metal too.", "The remaining notes are on the crystal's structure and ground state.", "The magnetic order is undecided, since the lowest states are too close to rank with confidence."]}, "run_times": {"this_property": ["HSE06 single point with band energies (12 atoms, 81 k-points, bands at 14 k-points, spin-polarised): 2.1 min on 16 vCPUs (Intel Xeon).", "HSE06 single point with band energies (12 atoms, 81 k-points, bands at 14 k-points, spin-polarised): 69 s on 32 vCPUs (Intel Xeon).", "PBEsol+U single point, 2 runs (12 atoms, 10 k-points, spin-polarised): 13 to 14 s each on 4 vCPUs (AMD EPYC).", "PBEsol+U search for the lowest filling of the orbitals (12 atoms, 10 k-points, spin-polarised, light settings): 12 s on 4 vCPUs (AMD EPYC).", "Together these used 73 vCPU-minutes."]}}